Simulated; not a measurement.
{"material": "Hf0.5Zr0.5O2 with Ge on 6.25% of the cation sites and uncompensated vacancies on 3.12% of the O sites, stress-free", "series": ["Hf0.5Zr0.5O2 with 2 Ge on cation sites and n uncompensated anion vacancies, in a cell of 32 formula units, stress-free: the number n changes", "Hf0.5Zr0.5O2 with 2 X on cation sites and 2 uncompensated anion vacancies, in a cell of 32 formula units, stress-free: the element X changes", "Hf0.5Zr0.5O2 with n Ge on cation sites and 2 uncompensated anion vacancies, in a cell of 32 formula units, stress-free: the number n changes", "Fluorite oxides with 2 Ge on cation sites and 2 uncompensated anion vacancies, in a cell of 32 formula units, stress-free: the host changes"], "method": "Plane-wave PAW DFT in our DFT code, with static nuclei, in a neutral periodic cell of 32 formula units, Hf15Zr15Ge2O62. Structures were searched with the learned potential PET-MAD, which also proposed the steps, and relaxed on r²SCAN+rVV10's forces at the k-point (¼, ¼, ¼). Values in r²SCAN, PBEsol and LDA are each relaxed again in that functional, on its own lattice, and HSE06's are single points on the r²SCAN+rVV10 structures. Energies, gaps and charges are taken on four k-points that include Γ, after a search for lower electronic states, which also tries spin in the main method, and in the others if the gap is narrow. A gap is between the last filled and the first empty level there, a defect's included. The smooth cutoff is centred at 570 eV, or 510 eV in HSE06. The cell's edges are free and its angles held. The polar phase's long axis is a, its polar and spacer layers alternate along b, and its polar axis is c. Space groups are those of the pure oxides. The starting state was tested for a plateau by relaxing its atoms further, towards 0.001 eV/Å, and then its cell if they moved, and any fall of over 0.5 meV per formula unit was kept. The reversed states and any minimum on a route weren't tested so. The cations are in one fixed quasi-random arrangement. Coordinations are Hoppe's effective ones, with their weighted bond lengths. The dopants' and vacancies' sites aren't searched again in the reversed state, so it can differ in energy. Uniform reversal is a climbing elastic band on which the rows of anions along c are held in step, as is the ions' net shift along a and b. The atoms are otherwise free. A barrier is its top over the starting state. That top wasn't tested for a second unstable direction, so a lower way may lie beside it. The polarisation is half the charge that a reversal moves along c, by Berry phases. Those phases, and the images' and the reversed state's energies, are at (¼, ¼, ¼). The steepest slope is the field along c at which the band's own path would run downhill throughout. Nothing is relaxed in a field, so it only estimates the intrinsic coercive field. Real films switch by nuclei and moving walls, at lower fields. The free path holds no atoms, and its barrier depends on the cell's size. It was searched with PET-MAD, on which its way between the saddles rests. The other methods have only the saddle that is highest in the main one.", "known_errors": ["The checks against measurements give mean differences, for r²SCAN+rVV10 unless another method is named. Our marks were set beforehand. A value's is in brackets, and changes between compositions or stresses have to be within 50% of their size, with 80% going the right way.", "The polarisation by the tetragonal route, against spontaneous ones inferred from Y-doped HfO2 films: 12% off on 3 values (mark 20%). This met our marks.", "That polarisation, against √3 times the remanent one of (111) HfO2 films with Ce, Y or Zr: 2.1 times as large on 5 values (mark 20%); the changes are 46% off; 2 of 2 go the right way. This missed our marks. A remanent value counts only the part of a film that is polar and switches.", "The steepest slope of a uniform reversal's energy against its polarisation, on the route where it's least, against the coercive fields along c of (111) HfO2 films with Ce, Y or Zr: 7.7 times as large on 5 values (mark 50%). This missed our marks. Films switch by nuclei and moving walls.", "Barriers have no measured values. Other dopants weren't checked, nor the effects of vacancies or strain.", "VASP's r²SCAN+rVV10 differs by 4% on 22 barriers (of 74 meV per formula unit on average).", "In undoped crystals, on 24 barriers (of 106 meV per formula unit on average), the differences from the RPA are 5% for r²SCAN+rVV10, 7% for r²SCAN, 5% for PBEsol, 9% for LDA and 12% for HSE06.", "The free path is searched twice, the second time harder, and the lower sound one is kept. ", "Our DFT code warns that the Berry phases' mesh is coarse, but 2×2×4 k-points changed 15 polarisations by 0.3% at most.", "Another quasi-random arrangement of the dopants changed 48 uniform barriers by 11% on average, and 37 meV per formula unit at most."], "starting_state": {"r²SCAN+rVV10": {"a_b_c_A": [5.266, 5.026, 5.088], "volume_per_cation_site_A3": 33.66, "by_element": {"Ge": {"coordination": 2.7, "bond_A": 1.954, "bader_charge_e": 1.34}, "Hf": {"coordination": 6.6, "bond_A": 2.124, "bader_charge_e": 2.72}, "Zr": {"coordination": 6.5, "bond_A": 2.138, "bader_charge_e": 2.69}, "O": {"coordination": 3.3, "bond_A": 2.124, "bader_charge_e": -1.35}}, "mean_anion_shifts_from_fluorite_A": {"tetragonal_along_a": 0.349, "polar_along_c": 0.239, "antipolar_along_c": 0.284}}, "gap_eV": {"r²SCAN+rVV10": 2.94, "HSE06": 3.68}}, "uniform_reversal": {"by the tetragonal structure": {"motion": "The threefold oxygens go back through their fluorite sites, and the same layers end polar.", "no_band_to_a_reversed_state": "In r²SCAN+rVV10 the reversed state relaxed to a structure nearer to the tetragonal phase. It ended 0.29 Å rms from the pure tetragonal phase, with 0 atoms over 0.7 Å from its sites, and 13% of the way to the polar phase.", "r²SCAN+rVV10": {"tetragonal_minimum": "a distorted one, in which only 49% of the Hf and Zr that could have eight bonds keep them", "anions'_mean_travel_against_the_cations_A": 0.197, "effective_charge_of_an_anion_over_that_travel_e": -2.03, "images": {"charge_switched_uC_per_cm2": [0.0, 4.9, 10.3, 16.4, 24.4, 31.5, 37.0], "energy_meV_per_formula_unit": [0.0, 10.4, 24.3, 29.9, 23.6, 7.8, -1.6], "largest_force_left_eV_per_A": 0.07}}, "top": {"r²SCAN+rVV10": {"a_b_c_A": [5.239, 5.063, 5.087], "volume_per_cation_site_A3": 33.73, "by_element": {"Ge": {"coordination": 2.7, "bond_A": 1.939, "bader_charge_e": 1.34}, "Hf": {"coordination": 6.3, "bond_A": 2.115, "bader_charge_e": 2.73}, "Zr": {"coordination": 6.3, "bond_A": 2.133, "bader_charge_e": 2.69}, "O": {"coordination": 3.2, "bond_A": 2.118, "bader_charge_e": -1.35}}, "mean_anion_shifts_from_fluorite_A": {"tetragonal_along_a": 0.327, "polar_along_c": 0.149, "antipolar_along_c": 0.145}}, "gap_eV": {"r²SCAN+rVV10": 3.38, "HSE06": 4.13}}}, "with the layers changing roles": {"motion": "The spacer layers turn polar as the polar ones turn into spacers. Halfway is the Pbcn structure, or the tetragonal one where the antipolar shift vanishes.", "barrier_meV_per_formula_unit": {"r²SCAN+rVV10": 61.7, "r²SCAN": 60.9, "PBEsol": 56.5, "LDA": 52.2, "HSE06": 58.2}, "polarisation_uC_per_cm2": {"r²SCAN+rVV10": 43.5, "r²SCAN": 40.6, "PBEsol": 44.5, "LDA": 47.4}, "steepest_slope_as_a_field_there_and_back_MV_per_cm": {"r²SCAN+rVV10": [11.4, 6.4], "r²SCAN": [11.1, 6.9], "PBEsol": [10.6, 4.6], "LDA": [10.0, 4.1]}, "reversed_state's_energy_meV_per_formula_unit": {"r²SCAN+rVV10": 36.6, "r²SCAN": 35.6, "PBEsol": 38.9, "LDA": 39.2}, "antipolar_shift_near_halfway_A": {"r²SCAN+rVV10": 0.03, "r²SCAN": 0.04, "PBEsol": 0.04, "LDA": 0.02}, "r²SCAN+rVV10": {"anions'_mean_travel_against_the_cations_A": 0.486, "effective_charge_of_an_anion_over_that_travel_e": -1.94, "images": {"charge_switched_uC_per_cm2": [0.0, 0.3, 4.2, 8.6, 16.0, 42.9, 50.7, 60.1, 62.1, 63.3, 74.6, 87.1], "energy_meV_per_formula_unit": [0.0, 0.3, 3.0, 11.3, 28.6, 42.9, 41.9, 56.0, 61.6, 61.3, 60.6, 48.3, 36.6], "largest_force_left_eV_per_A": 0.08}}, "top": {"r²SCAN+rVV10": {"a_b_c_A": [5.211, 5.086, 5.086], "volume_per_cation_site_A3": 33.7, "by_element": {"Ge": {"coordination": 3.4, "bond_A": 2.022, "bader_charge_e": 1.38}, "Hf": {"coordination": 6.2, "bond_A": 2.114, "bader_charge_e": 2.73}, "Zr": {"coordination": 6.5, "bond_A": 2.143, "bader_charge_e": 2.69}, "O": {"coordination": 3.2, "bond_A": 2.126, "bader_charge_e": -1.36}}, "mean_anion_shifts_from_fluorite_A": {"tetragonal_along_a": 0.286, "polar_along_c": -0.092, "antipolar_along_c": 0.109}}, "gap_eV": {"r²SCAN+rVV10": 2.94, "HSE06": 3.7}}}, "across the cation planes": {"motion": "The threefold oxygens go on through a plane of cations, by the Pbcm structure. That moves charge the opposite way to the other two routes.", "barrier_meV_per_formula_unit": {"r²SCAN+rVV10": 142.5, "r²SCAN": 152.9, "PBEsol": 140.8, "LDA": 135.4, "HSE06": 168.4}, "polarisation_uC_per_cm2": {"r²SCAN+rVV10": 71.9, "r²SCAN": 73.6, "PBEsol": 70.6, "LDA": 70.1}, "steepest_slope_as_a_field_there_and_back_MV_per_cm": {"r²SCAN+rVV10": [13.5, 13.8], "r²SCAN": [14.2, 14.4], "PBEsol": [16.0, 15.6], "LDA": [15.9, 16.1]}, "reversed_state's_energy_meV_per_formula_unit": {"r²SCAN+rVV10": 1.4, "r²SCAN": 1.1, "PBEsol": 2.4, "LDA": 0.3}, "r²SCAN+rVV10": {"anions'_mean_travel_against_the_cations_A": 0.753, "effective_charge_of_an_anion_over_that_travel_e": -2.07, "images": {"charge_switched_uC_per_cm2": [0.0, 6.1, 18.5, 33.7, 51.7, 72.2, 90.3, 107.1, 122.2, 134.6, 143.7], "energy_meV_per_formula_unit": [0.0, 5.7, 30.6, 71.3, 119.1, 142.5, 123.4, 80.3, 37.5, 12.1, 1.4], "largest_force_left_eV_per_A": 0.08}}, "top": {"r²SCAN+rVV10": {"a_b_c_A": [5.296, 4.969, 5.017], "volume_per_cation_site_A3": 33.0, "by_element": {"Ge": {"coordination": 3.1, "bond_A": 2.0, "bader_charge_e": 1.36}, "Hf": {"coordination": 6.1, "bond_A": 2.108, "bader_charge_e": 2.71}, "Zr": {"coordination": 6.1, "bond_A": 2.126, "bader_charge_e": 2.67}, "O": {"coordination": 3.0, "bond_A": 2.102, "bader_charge_e": -1.34}}, "mean_anion_shifts_from_fluorite_A": {"tetragonal_along_a": 0.352, "polar_along_c": 0.607, "antipolar_along_c": 0.606}}, "gap_eV": {"r²SCAN+rVV10": 3.0, "HSE06": 3.73}}}}, "easiest_uniform_route": {"r²SCAN+rVV10": "with the layers changing roles", "r²SCAN": "with the layers changing roles", "PBEsol": "with the layers changing roles", "LDA": "with the layers changing roles", "HSE06": "with the layers changing roles"}, "lowest_free_path_found": {"search": "PET-MAD relaxed 8 paths, towards 2 reversed states. The one that was kept, by its r²SCAN+rVV10 top, began as the route across the cation planes, taken by single rows of oxygen. It has 8 high summits in PET-MAD, of which r²SCAN+rVV10 refined 1.", "barrier_meV_per_formula_unit": {"r²SCAN+rVV10": 41.6, "r²SCAN": 47.2, "PBEsol": 41.4, "HSE06": 52.9}, "PET-MAD": {"deepest_well_on_the_way_under_both_polar_states_meV_per_formula_unit": 5}, "r²SCAN+rVV10": {"barrier_eV_per_cell": 1.33, "barrier_over_the_lowest_uniform_one": 0.67, "rows_of_oxygen_at_the_top": {"under a fifth of the way": 1, "on their way": 3, "over four fifths of the way": 4}}, "top": {"r²SCAN+rVV10": {"a_b_c_A": [5.249, 4.995, 5.08], "volume_per_cation_site_A3": 33.3, "by_element": {"Ge": {"coordination": 3.3, "bond_A": 2.024, "bader_charge_e": 1.35}, "Hf": {"coordination": 6.5, "bond_A": 2.12, "bader_charge_e": 2.71}, "Zr": {"coordination": 6.6, "bond_A": 2.142, "bader_charge_e": 2.68}, "O": {"coordination": 3.3, "bond_A": 2.125, "bader_charge_e": -1.35}}, "mean_anion_shifts_from_fluorite_A": {"tetragonal_along_a": 0.32, "polar_along_c": 0.723, "antipolar_along_c": 0.722}}, "gap_eV": {"r²SCAN+rVV10": 2.98, "HSE06": 3.72}}}, "changes": {"from": "Hf0.5Zr0.5O2 with Ge on 6.25% of the cation sites, stress-free", "the barrier to uniform reversal with the layers changing roles, in meV per formula unit": "Not compared, as the two cases' bands pass by different structures halfway.", "the barrier to uniform reversal across the cation planes, in meV per formula unit": {"r²SCAN+rVV10": -16.0, "r²SCAN": -23.4, "PBEsol": -16.8, "LDA": -14.4, "HSE06": -28.0, "methods_agree_on_the_sign": "yes"}, "the barrier on the lowest free path found, in meV per formula unit": {"methods_agree_on_the_sign": "yes among these, but there is no value in r²SCAN, PBEsol and LDA", "note": "In the other case the free path's top may not be its true saddle. The two paths lead to different reversed states, by different routes, which the methods can rank differently."}, "the polarisation that reverses across the cation planes, in μC/cm²": {"r²SCAN+rVV10": -5.3, "r²SCAN": -5.6, "PBEsol": -5.4, "LDA": -5.0, "methods_agree_on_the_sign": "yes"}}, "r²SCAN+rVV10_structure_at_the_top_with_the_layers_changing_roles": {"cell_A": [[10.423, 0.0, 0.0], [0.0, 10.172, 0.0], [0.0, 0.0, 10.171]], "fractional_positions": {"Ge": "0.0019 0.9963 0.0359; 0.2405 0.5183 0.2662", "Hf": "0.0083 0.0003 0.5279; 0.9972 0.2639 0.7741; 0.0116 0.4896 0.5146; 0.9845 0.7541 0.2771; 0.2596 0.2607 0.5215; 0.2632 0.7563 0.5214; 0.4931 0.2504 0.2784; 0.4940 0.2640 0.7755; 0.5091 0.5203 0.0108; 0.5066 0.4946 0.5210; 0.4961 0.7555 0.2743; 0.7490 0.0199 0.7606; 0.7499 0.2493 0.0139; 0.7580 0.2645 0.5246; 0.7526 0.7552 0.0263", "Zr": "0.9835 0.2502 0.2747; 0.0128 0.4981 0.0293; 0.0175 0.7409 0.7564; 0.2311 0.9902 0.2774; 0.2490 0.0032 0.7666; 0.2319 0.2316 0.0092; 0.2484 0.5011 0.7776; 0.2602 0.7595 0.0251; 0.5000 0.0162 0.0239; 0.5020 0.0029 0.5229; 0.5011 0.7536 0.7612; 0.7415 0.0029 0.2674; 0.7386 0.5017 0.2715; 0.7585 0.5158 0.7732; 0.7605 0.7637 0.5270", "O": "0.1443 0.0950 0.1228; 0.0749 0.0965 0.3673; 0.1603 0.1168 0.6211; 0.1089 0.1308 0.8749; 0.0910 0.3474 0.1329; 0.1258 0.3460 0.4071; 0.1111 0.3787 0.6506; 0.1480 0.3738 0.8938; 0.1664 0.6076 0.1145; 0.0879 0.5983 0.3618; 0.1561 0.6255 0.6291; 0.1002 0.6107 0.8757; 0.1043 0.8550 0.1519; 0.1401 0.8576 0.4006; 0.1142 0.8762 0.6424; 0.1667 0.8611 0.8805; 0.3933 0.1707 0.1251; 0.3332 0.1337 0.3805; 0.4092 0.1405 0.6363; 0.3552 0.1298 0.8823; 0.4021 0.3690 0.4108; 0.3595 0.3854 0.6528; 0.3957 0.3830 0.9096; 0.4139 0.6533 0.1242; 0.3357 0.6446 0.3726; 0.4084 0.6369 0.6265; 0.3589 0.6348 0.8814; 0.3517 0.9033 0.1393; 0.3938 0.8831 0.3955; 0.3623 0.8827 0.6442; 0.4241 0.8832 0.8937; 0.6436 0.1350 0.1379; 0.5842 0.1079 0.3763; 0.6542 0.1287 0.6265; 0.6020 0.1390 0.8865; 0.5645 0.3918 0.1524; 0.6447 0.3669 0.3941; 0.6098 0.3793 0.6486; 0.6522 0.3929 0.8996; 0.6550 0.6243 0.1322; 0.5843 0.6109 0.3777; 0.6569 0.6285 0.6340; 0.6124 0.6416 0.8858; 0.5978 0.8814 0.1438; 0.6455 0.8662 0.3941; 0.6132 0.8840 0.6488; 0.6921 0.9020 0.9056; 0.8935 0.1223 0.1295; 0.8287 0.1470 0.3776; 0.9092 0.1431 0.6265; 0.8465 0.1569 0.8674; 0.8353 0.3731 0.1461; 0.8877 0.3906 0.3943; 0.8598 0.3879 0.6459; 0.9012 0.4017 0.8906; 0.9051 0.6265 0.1363; 0.8342 0.6442 0.3823; 0.9099 0.6334 0.6272; 0.8572 0.6733 0.8759; 0.8470 0.8665 0.1589; 0.8935 0.8887 0.4036; 0.8673 0.8873 0.6631"}}, "notes_on_the_results": {"doubts": ["In LDA no saddle was found near the free path's top, so it has no value there."]}, "run_times": ["tighter r²SCAN+rVV10 relaxations of the phases in our DFT code, 4 runs (94 atoms): 63 to 172 s each on 8 vCPUs (AMD EPYC, Intel Xeon).", "one route's r²SCAN+rVV10 relaxations and elastic bands in our DFT code, with starts and steps from PET-MAD, 3 runs (94 atoms): 659 to 1,532 s each on 8 vCPUs (AMD EPYC).", "a search for paths with PET-MAD, and its r²SCAN+rVV10 saddles in our DFT code, 2 runs (94 atoms): 932 to 1,340 s each on 16 vCPUs (AMD EPYC).", "r²SCAN+rVV10 single points in our DFT code, with a search for lower electronic states and Bader charges (94 atoms): 1,009 s on 8 vCPUs (AMD EPYC).", "the phases, bands and saddle relaxed again in r²SCAN, in our DFT code, with steps from PET-MAD (94 atoms): 1,024 s on 8 vCPUs (AMD EPYC).", "tighter r²SCAN relaxations of the phases in our DFT code (94 atoms): 220 s on 8 vCPUs (Intel Xeon).", "r²SCAN single points in our DFT code, with a search for lower electronic states (94 atoms): 417 s on 8 vCPUs (AMD EPYC).", "the phases, bands and saddle relaxed again in PBEsol, in our DFT code, with steps from PET-MAD (94 atoms): 1,229 s on 8 vCPUs (AMD EPYC).", "tighter PBEsol relaxations of the phases in our DFT code (94 atoms): 134 s on 8 vCPUs (AMD EPYC).", "PBEsol single points in our DFT code, with a search for lower electronic states (94 atoms): 166 s on 8 vCPUs (Intel Xeon).", "the phases, bands and saddle relaxed again in LDA, in our DFT code, with steps from PET-MAD (94 atoms): 1,142 s on 8 vCPUs (AMD EPYC).", "tighter LDA relaxations of the phases in our DFT code (94 atoms): 153 s on 8 vCPUs (Intel Xeon).", "LDA single points in our DFT code, with a search for lower electronic states (94 atoms): 85 s on 8 vCPUs (AMD EPYC).", "HSE06 single points in our DFT code, with a search for lower electronic states (94 atoms): 78 s on one H100.", "r²SCAN+rVV10 single points in our DFT code, with a search for lower electronic states and Berry phases (94 atoms): 805 s on 16 vCPUs (AMD EPYC).", "r²SCAN single points in our DFT code, with a search for lower electronic states and Berry phases (94 atoms): 1,217 s on 8 vCPUs (Intel Xeon).", "PBEsol single points in our DFT code, with a search for lower electronic states and Berry phases (94 atoms): 337 s on 8 vCPUs (Intel Xeon).", "LDA single points in our DFT code, with a search for lower electronic states and Berry phases (94 atoms): 240 s on 8 vCPUs (AMD EPYC)."]}